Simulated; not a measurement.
{"fragment": "Si2Cl6", "formula": "Si2Cl6", "covered_by": "Si*, 12 in the cell, or 7.6 a nm²", "face": "IrSi(011)", "about": "Part of a network of reactions for the thermal atomic layer deposition of IrSi on itself. The slab was cut from the crystal at rev-vdW-DF2's lattice (a = 5.556, b = 3.295, c = 6.265 Å), and is 7.4 Å thick, with its lowest 50% of atoms held and Si outermost. In rev-vdW-DF2 it had the lowest surface energy, by only 1 to 3%, of 38 endings of 9 low-index faces that aren't polar, each in its smallest cell, at chemical potentials midway between those of the film's equilibria with its two neighbouring solids. In rev-vdW-DF2's tests of this slab with Cl, CO and an adatom, a finer k-mesh than the energies' moved an energy of adsorption by up to 0.03 eV (1.6%), and more held layers by 0.07 eV (4.1%), where the percentages are of those energies' mean size.", "method": "Plane-wave PAW DFT in our DFT code. rev-vdW-DF2 made the structures and vibrations, from starts that learned potentials proposed, and r²SCAN+rVV10, optB88-vdW and RPBE are single points on those structures. optB88-vdW is close kin to rev-vdW-DF2, so their agreement shows little. RPBE has no dispersion, so it binds large fragments too weakly, to the slab and to each other. A star marks what is adsorbed. Energies are electronic, with no zero-point energy unless they say so. PET-MAD ran with D3 dispersion. The slab is Ir48Si48, with its lowest 48 atoms held, in a cell of 1.57 nm² by 27.5 Å, with a dipole correction. Its k-mesh is 2×2 shifted for structures and 2×2 shifted for energies, which are extrapolated from a Gaussian smearing of 0.2 eV. Each energy had a search for lower electronic states. rev-vdW-DF2's also tested for a magnet, and the other methods have spin only where it found one. In a bond or a structure the slab's atoms are marked (s) and the layer's (l), and z is from the slab's highest atom under the layer alone. Atoms count as bonded within 1.22 times the sum of their covalent radii plus 0.1 Å, and hollows of different stacking aren't told apart. Wavenumbers are with the slab held still, so by the reduced mass the stretch of a bond to one of its atoms is too low, by up to about half where that atom is much the lighter. The layer is held still too, so the stretch of a heavy atom's bond to one of its light atoms can be several times too low. The layer serves as the surface. Its atoms stay near their places in the lowest arrangement found in which all touch the slab, and none of the slab's moves by over about 1.8 Å. Each energy is taken against that layer alone. Whatever the equation names is added to the whole layer. Whether such a layer would form, or last at a process's temperature, isn't tested here.", "the_layer_alone_in_rev-vdW-DF2": {"copies_by_their_bonds": {"Si to 2 Ir and 1 Si": 8, "Si to 2 Ir": 4}, "contacts_of_bonding_length_between_copies": {"Si–Si": 12}}, "known_errors": ["Against 9 binding energies of H, O and small molecules on Ru, Rh and Ir, derived from measurements, the mean absolute error was 0.33 eV (29% of the mean size) in rev-vdW-DF2, 0.49 (43%) in r²SCAN+rVV10, 0.33 (29%) in optB88-vdW and 0.29 (25%) in RPBE. In rev-vdW-DF2, all of them were too strong. RPBE's error is mostly that of NH₃ and two alkanes, which it binds too weakly or not at all. In rev-vdW-DF2, 7 differences between them of over 0.2 eV (0.61 on average) were 25% off, and 100% had the right sign. So rev-vdW-DF2 missed our pass mark (0.2 eV and 25%, with differences under 50% off and 85% right in sign). Trends between faces are barely tested. No measured case had a halogen, a precursor or a large ligand, or was on Mo or a compound.", "That check is of clean faces. Among spectators only two values were checked, water's binding among O on Ru and CO's barrier to burning among O on Rh (with 0.44 of a layer, against the measured 0.5), and the mean absolute error was 0.18 eV (20% of the mean size) in rev-vdW-DF2, 0.33 (37%) in r²SCAN+rVV10, 0.18 (21%) in optB88-vdW and 0.27 (30%) in RPBE. These are too few for a pass.", "A lower arrangement may exist. A fragment that is no step's reactant has seldom had such a start.", "Of 161 random states and tops on covered faces, a search twice as long from another seed found one lower by over 0.1 eV for 29 (18%), by 1.12 eV at most, and only a higher one for 25. It found one for 1 of the 2 that had none.", "In 14 random cases with no spin in the narrower cells, VASP's r²SCAN+rVV10 gave the saddles' heights over their two ends within 0.008 eV of this program's on average (1.0% of their mean size), and 0.04 eV at worst."], "search": "The learned potential PET-MAD relaxed 112 starts, and then 96 changes to the lowest. The starts brought the free molecule down onto the layer, so a lower form may lie behind a barrier. Another learned potential relaxed the lowest again, with more starts. DFT relaxed 5 of the proposed structures.", "reaction": "Si2Cl6(g) → Si2Cl6*", "its_energy_eV": {"covered": {"rev-vdW-DF2": -0.58, "r²SCAN+rVV10": -0.61, "optB88-vdW": -0.72, "RPBE": 0.5, "range": "1.22 eV, 202% of their mean size (0.14 eV without RPBE)", "signs": "differ, but only by RPBE's"}, "clean": {"rev-vdW-DF2": -0.56, "r²SCAN+rVV10": -0.66, "optB88-vdW": -0.72, "RPBE": 0.4}}, "rise_from_the_clean_face_eV": {"rev-vdW-DF2": -0.02, "r²SCAN+rVV10": 0.05, "optB88-vdW": 0.0, "RPBE": 0.09, "range": "0.11 eV, of values near zero (0.07 eV without RPBE)", "signs": "too near zero to tell"}, "in_rev-vdW-DF2": {"bonded": "no bond to the slab", "bonded_on_the_clean_face": "no bond to the slab", "bonds_to_the_slab_Å": "none, and the nearest contact is 3.51 Å", "own_bonds_Å": {"Cl1–Si2": 2.05, "Si2–Cl3": 2.05, "Si2–Cl4": 2.06, "Si2–Si5": 2.37, "Si5–Cl6": 2.05, "Si5–Cl7": 2.06, "Si5–Cl8": 2.05}, "bader_charge_e": -0.09, "bader_charges_e": {"Cl1": -0.71, "Si2": 2.13, "Cl3": -0.73, "Cl4": -0.74, "Si5": 2.14, "Cl6": -0.72, "Cl7": -0.74, "Cl8": -0.71}, "work_function_eV": {"the_layer_alone": 4.72, "with_it": 4.72}, "wavenumbers_cm-1": "9 14 18 25 29 40 50 70 82 112 119 130 160 171 188 199 226 322 429 544 554 562 570 582", "structure_Å": "Cl1 0.00 0.00 6.49; Si2 0.66 -0.64 4.65; Cl3 -0.37 -2.34 4.16; Cl4 0.23 0.88 3.32; Si5 2.97 -1.03 4.92; Cl6 3.92 0.78 4.73; Cl7 3.85 -2.40 3.65; Cl8 3.23 -1.75 6.82"}, "run_times": ["a search for a fragment's layers with the learned potential PET-MAD (132 atoms): 5,184 s on 16 vCPUs (AMD EPYC).", "anneals by molecular dynamics, and relaxations with a learned potential, and not DFT (108 atoms): 85 s on one shared H100.", "relaxations with a learned potential, and not DFT, 2 runs (108 to 116 atoms): 2 to 20 s each on one shared H100.", "rev-vdW-DF2 relaxation of a slab in our DFT code, 9 runs (108 to 116 atoms): 117 to 1,920 s each on 16 vCPUs (AMD EPYC, Intel Xeon).", "rev-vdW-DF2 single point on a slab in our DFT code, with a search for lower electronic states, 4 runs (108 to 116 atoms): 28 to 1,047 s each on 16 vCPUs (AMD EPYC, Intel Xeon).", "a search for a fragment's poses with the learned potential PET-MAD (116 atoms): 704 s on 16 vCPUs (Intel Xeon).", "r²SCAN+rVV10 single point on a slab in our DFT code, with a search for lower electronic states, 2 runs (108 to 116 atoms): 169 to 187 s each on 16 vCPUs (AMD EPYC).", "optB88-vdW single point on a slab in our DFT code, with a search for lower electronic states, 2 runs (108 to 116 atoms): 77 to 82 s each on 16 vCPUs (Intel Xeon).", "RPBE single point on a slab in our DFT code, with a search for lower electronic states, 2 runs (108 to 116 atoms): 29 to 37 s each on 16 vCPUs (AMD EPYC).", "rev-vdW-DF2 force constants of an adsorbate by finite differences in our DFT code, 2 runs (116 atoms): 548 to 1,064 s each on 16 vCPUs (AMD EPYC, Intel Xeon)."]}